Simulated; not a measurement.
{"formula": "LiU3O8", "space_group": "Amm2", "property": "magnetic ordering temperature, exchange couplings and magnons", "method": {"name": "r²SCAN+U (U = 1 eV on uranium) fit to collinear orders' energies, with a classical Monte Carlo", "program": "The DFT code and UppASD 6.0.2", "known_error": "Our tests had too few crystals with such spins to give its error."}, "notes": ["These values belong to the calculated collinear order, which may well not be the real one, and another order would have others.", "The couplings are from the energies of collinear orders, with the relaxed crystal held. 14 runs were made, in cells of up to 24 atoms. The k-meshes have 24 to 48 points.", "The Curie–Weiss temperature is much rougher than an ordering temperature, and can have the wrong sign where couplings compete.", "With the same couplings, quantum spins S would have mean-field and Curie–Weiss temperatures (S + 1)/S times as large as these classical ones.", "With a U the couplings and magnons may still be too strong. Classical spins order too low, which can hide that in the temperature.", "An element's sites are numbered as they come in the structure.", "The remaining notes are on the crystal's structure and ground state.", "The ground state's moments on uranium are the spins alone, without the orbital moments that spin–orbit coupling brings. The real moments on uranium, and their order, may be quite different, or they may vanish.", "In our tests on UO₂, CeO₂ and CeF₃, the gap in r²SCAN+U was about 1 to 3 eV too narrow (against the measured gaps in Chen and Kaltsoyannis, J. Phys. Chem. C 126, 11426, 2022; Lukens et al., Chemical Science, 2023; and Itoh et al., Journal of Luminescence, 2009).", "With spin–orbit coupling a gap in r²SCAN+U is usually too narrow, so it needn't be nearer the real one than the gap without.", "r²SCAN+U can choose the wrong magnetic order, or give one to a crystal that really has none."], "values": {"neel_temperature_K": null}, "structure": {"cell": {"a": 4.208, "b": 11.951, "c": 6.843}, "sites": [["Li", "2a", 0, 0, 0], ["U", "2b", 0.5, 0, 0.3531], ["U", "4e", 0.5, 0.1786, 0.8751], ["O", "2a", 0, 0, 0.3031], ["O", "2b", 0.5, 0, 0.961], ["O", "4d", 0, 0.1587, 0.888], ["O", "4e", 0.5, 0.1261, 0.5761], ["O", "4e", 0.5, 0.1673, 0.2026]], "relaxed_in": "r²SCAN+U (U = 1 eV on uranium)", "starting_structure": "a calculated one from the Materials Project"}, "ground_state": {"method": "r²SCAN+U", "program": "dft", "energy_above_hull_meV_per_atom": 2, "magnetic_order": "antiferromagnetic"}, "notes_on_the_results": {"notes": ["Because of the f moments of U, none of the figures below is given as a value.", "They are fitted to E = −Σ J e·e over pairs of unit vectors, so a positive J favours parallel spins. There are 7 couplings, out to 4.3 Å, which take in those of longer bonds. The fit misses the energies by 0.04 meV per spin, where those energies span 8.0 meV per spin. The spins are U1 1.0 and U2 1.0 μB, by the orders' net moments. Spin–orbit coupling is left out, and the functional describes the f moments of U badly, so what follows may be far from the truth.", "The chief couplings in meV, each with the first atom's number of such neighbours and how their spins lie: U2–U2 −0.79 (2 at 3.82 Å, parallel), −2.07 (2 at 4.21 Å, opposed), −1.41 (1 at 4.27 Å, parallel); U1–U2 −1.00 (2 at 3.84 Å, opposed), −0.75 (2 at 3.91 Å, opposed), −1.68 (2 at 4.16 Å, opposed); U1–U1 −0.95 (2 at 4.21 Å, opposed).", "All of one atom's couplings add up to: U1 +8.74, U2 +4.56 meV. In such a sum each counts as positive where it favours this order. In the model, parallel spins lie 7.9 meV per spin above this order, with the structure held.", "Cooled in UppASD, the model ends in a spiral or canted state, 0.37 meV per spin below this order. That gain is 11.0% of the cooled state's energy. In that state the U2–U2 pairs at 3.82 Å that are parallel in this order have a mean cosine of −0.35, and the U2–U2 pairs at 4.27 Å that are parallel in this order have a mean cosine of −0.35.", "In a classical Monte Carlo (UppASD) the cooled state orders at 14 K, against 28 K in mean field. That state isn't the collinear order that was calculated. The Curie–Weiss temperature is −38 K for these classical spins."]}, "run_times": {"this_property": ["r²SCAN+U single point, 13 runs (spin-polarised): from 27 s (12 atoms, 48 k-points) to 90 s (24 atoms, 32 k-points) on 4 vCPUs (AMD EPYC), summing to 13 min.", "r²SCAN+U single point (24 atoms, 36 k-points, spin-polarised): 33 s on 16 vCPUs (AMD EPYC).", "UppASD, classical Heisenberg Monte Carlo temperature scan with the model's ground state (6 spins and 24 couplings per cell, supercells of some thousands of spins): 29 s on 16 vCPUs (AMD EPYC).", "Together these used 70 vCPU-minutes."]}}